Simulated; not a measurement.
{"formula": "SrMg2Pt", "space_group": "Cmcm", "property": "shifts of the vibrations at Γ with pressure", "method": {"name": "harmonic modes at Γ, from force constants by perturbation theory in r²SCAN, in cells with 2% less and more volume, with the shape and atoms relaxed", "program": "The DFT code, with our own scripts for the modes and their slopes", "known_error": "In our only test on a metal, Sb, the slope was nearly twice the measured one, while in 14 insulators without moments, half of 62 measured slopes, all under 10 cm⁻¹ per GPa, were met within 0.4."}, "notes": ["A Grüneisen parameter is −d ln ν/d ln V, and a slope is that times the frequency over the bulk modulus, both at zero pressure and 0 K.", "In our tests, two codes' Grüneisen parameters differed by up to 0.15 for lines above 170 cm⁻¹, and mostly by up to 0.4 for those from 90 to 150, and none under 90 was compared. For a line near 90 cm⁻¹ that pressure softens fast, they were −5.9 and −4.4.", "In our tests on 20 non-magnetic metals in r²SCAN, 1.5 times the k-points along each axis changed the highest line's Grüneisen parameter by 3% or less in 18, and by 10 and 14% in the other two.", "The k-points can move a metal's low modes far: in our tests a denser mesh raised one by half in one metal, and made a large imaginary one real in another.", "The values leave out spin–orbit coupling."], "caution": "Some of these results are doubtful; see the notes after them.", "structure": {"cell": {"a": 4.338, "b": 11.295, "c": 8.131}, "sites": [["Sr", "4c", 0, 0.0515, 0.25], ["Mg", "8f", 0, 0.3297, 0.0617], ["Pt", "4c", 0, 0.7691, 0.25]], "relaxed_in": "r²SCAN", "starting_structure": "a calculated one from the Materials Cloud three-dimensional crystals database, as copied in the data set Massive Atomic Diversity"}, "values": {"highest_mode_slope_cm-1_per_GPa": 4.6, "highest_mode_gruneisen_parameter": 0.72, "least_gruneisen_parameter_of_modes_from_50_cm-1": 0.49, "modes": [{"frequency_cm-1": 54, "symmetry": "Ag", "allowed_in": "Raman", "gruneisen_parameter": 0.8, "slope_cm-1_per_GPa": 1.0, "kinetic_energy_and_motion": "Pt 85%"}, {"frequency_cm-1": 79, "symmetry": "B1g", "allowed_in": "Raman", "gruneisen_parameter": 1.0, "slope_cm-1_per_GPa": 1.8, "kinetic_energy_and_motion": "Pt 77%, Sr 22%"}, {"frequency_cm-1": 80, "symmetry": "B1u", "allowed_in": "infrared", "gruneisen_parameter": 1.0, "slope_cm-1_per_GPa": 1.8, "kinetic_energy_and_motion": "Sr 68%, Pt 31%"}, {"frequency_cm-1": 89, "symmetry": "B1g", "allowed_in": "Raman", "gruneisen_parameter": 1.8, "slope_cm-1_per_GPa": 3.7, "kinetic_energy_and_motion": "Sr 78%, Pt 22%"}, {"frequency_cm-1": 92, "symmetry": "B3g", "allowed_in": "Raman", "gruneisen_parameter": 0.9, "slope_cm-1_per_GPa": 2.0, "kinetic_energy_and_motion": "Pt 65%, Sr 34%"}, {"frequency_cm-1": 93, "symmetry": "B3u", "allowed_in": "infrared", "gruneisen_parameter": 1.9, "slope_cm-1_per_GPa": 4.1, "kinetic_energy_and_motion": "Sr 68%, Pt 32%"}, {"frequency_cm-1": 101, "symmetry": "B3g", "allowed_in": "Raman", "gruneisen_parameter": 0.6, "slope_cm-1_per_GPa": 1.4, "kinetic_energy_and_motion": "Sr 63%, Pt 34%"}, {"frequency_cm-1": 102, "symmetry": "B2u", "allowed_in": "infrared", "gruneisen_parameter": 2.6, "slope_cm-1_per_GPa": 6.3, "kinetic_energy_and_motion": "Sr 55%, Pt 39%"}, {"frequency_cm-1": 108, "symmetry": "Ag", "allowed_in": "Raman", "gruneisen_parameter": 2.5, "slope_cm-1_per_GPa": 6.3, "kinetic_energy_and_motion": "Sr 80%"}, {"frequency_cm-1": 159, "symmetry": "B1u", "allowed_in": "infrared", "gruneisen_parameter": 0.9, "slope_cm-1_per_GPa": 3.5, "kinetic_energy_and_motion": "Mg 98%"}, {"frequency_cm-1": 172, "symmetry": "B3g", "allowed_in": "Raman", "gruneisen_parameter": 1.43, "slope_cm-1_per_GPa": 5.8, "kinetic_energy_and_motion": "Mg 97%"}, {"frequency_cm-1": 188, "symmetry": "B2u", "allowed_in": "infrared", "gruneisen_parameter": 0.99, "slope_cm-1_per_GPa": 4.3, "kinetic_energy_and_motion": "Mg 79%, Sr 18%"}, {"frequency_cm-1": 191, "symmetry": "Au", "allowed_in": "neither Raman nor infrared", "gruneisen_parameter": 1.14, "slope_cm-1_per_GPa": 5.1, "kinetic_energy_and_motion": "Mg 100%"}, {"frequency_cm-1": 201, "symmetry": "Ag", "allowed_in": "Raman", "gruneisen_parameter": 0.98, "slope_cm-1_per_GPa": 4.6, "kinetic_energy_and_motion": "Mg 93%"}, {"frequency_cm-1": 203, "symmetry": "B3u", "allowed_in": "infrared", "gruneisen_parameter": 1.32, "slope_cm-1_per_GPa": 6.3, "kinetic_energy_and_motion": "Mg 85%"}, {"frequency_cm-1": 205, "symmetry": "B1u", "allowed_in": "infrared", "gruneisen_parameter": 1.53, "slope_cm-1_per_GPa": 7.3, "kinetic_energy_and_motion": "Mg 86%"}, {"frequency_cm-1": 234, "symmetry": "B3g", "allowed_in": "Raman", "gruneisen_parameter": 0.81, "slope_cm-1_per_GPa": 4.4, "kinetic_energy_and_motion": "Mg 100%"}, {"frequency_cm-1": 260, "symmetry": "B1g", "allowed_in": "Raman", "gruneisen_parameter": 0.55, "slope_cm-1_per_GPa": 3.4, "kinetic_energy_and_motion": "Mg 98%"}, {"frequency_cm-1": 270, "symmetry": "B2u", "allowed_in": "infrared", "gruneisen_parameter": 0.81, "slope_cm-1_per_GPa": 5.1, "kinetic_energy_and_motion": "Mg 99%"}, {"frequency_cm-1": 270, "symmetry": "B2g", "allowed_in": "Raman", "gruneisen_parameter": 0.49, "slope_cm-1_per_GPa": 3.1, "kinetic_energy_and_motion": "Mg 100%"}, {"frequency_cm-1": 272, "symmetry": "Ag", "allowed_in": "Raman", "gruneisen_parameter": 0.72, "slope_cm-1_per_GPa": 4.6, "kinetic_energy_and_motion": "Mg 99%"}], "bulk_modulus_GPa": 43, "percent_change_of_axes_for_1_percent_of_volume": {"a": 0.22, "b": 0.51, "c": 0.27}}, "ground_state": {"method": "r²SCAN", "program": "dft", "energy_above_hull_meV_per_atom": 0, "magnetic_order": "none"}, "notes_on_the_results": {"notes": ["If it's really a metal, free electrons largely hide the infrared lines.", "A separate calculation of its harmonic spectrum, by frozen waves, found no imaginary mode at its own wavevectors."]}, "run_times": {"this_property": ["r²SCAN relaxation in a fixed cell, 8 runs (8 atoms, 480 k-points): from 6 s (2 steps) to 16 s (4 steps) on 16 vCPUs (AMD EPYC), summing to 83 s.", "r²SCAN DFPT Γ-point phonons with their ground state, 3 runs (8 atoms, 480 k-points): 4.5 to 6.6 min each on 16 vCPUs (AMD EPYC), summing to 16 min.", "Together these used 4.7 vCPU-hours."]}}